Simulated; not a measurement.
{"formula": "SrSb2S4", "space_group": "Cmcm", "property": "band gap", "method": {"name": "HSE06, without phonons or spin–orbit coupling, but for the values that name the coupling", "program": "dft", "known_error": "In our tests on 27 semiconductors to which it gave under 1 eV, HSE06 missed the measured gap by 0.2 eV on average."}, "notes": ["The change that spin–orbit coupling makes to the gap is from HSE06 made self-consistent with it.", "In our tests on 16 gaps under 4 eV, HSE06 with the coupling was 0.2 eV narrower than measured on average, and it can be 1 eV narrower in an ionic crystal.", "Coordinates of k are in the reciprocal axes of the conventional cell."], "values": {"band_gap_eV": 0.7, "gap_type": "direct", "valence_top_at": "zone-boundary point k = (0, 1, 0)", "conduction_bottom_at": "zone-boundary point k = (0, 1, 0)", "least_direct_gap_eV": 0.7, "band_gap_with_spin_orbit_eV": 0.56, "least_direct_gap_with_spin_orbit_eV": 0.56}, "structure": {"cell": {"a": 3.956, "b": 12.967, "c": 13.392}, "sites": [["Sr", "4c", 0, 0.1116, 0.25], ["Sb", "8f", 0, 0.3664, 0.0702], ["S", "4a", 0, 0, 0], ["S", "4c", 0, 0.4464, 0.25], ["S", "8f", 0, 0.2697, 0.6166]], "relaxed_in": "r²SCAN+rVV10", "starting_structure": "a calculated one from the Alexandria database"}, "ground_state": {"method": "r²SCAN+rVV10", "program": "dft", "energy_above_hull_meV_per_atom": 74, "band_gap_eV": 0.46, "band_gap_with_spin_orbit_eV": 0.33, "magnetic_order": "none"}, "notes_on_the_results": {"notes": ["The coupling changes the ground state's gap by at most a third, and on average narrows its direct gaps by under a third of the least one, so the bands are taken not to be inverted by it.", "The remaining notes are on the crystal's structure and ground state.", "The crystal lies 74 meV per atom above another structure of this formula, one built by analogy with a form of BaSb₂S₄, in space group P2_1/c."]}, "run_times": {"this_property": ["HSE06 single point with band energies, 3 runs (14 atoms): from 14 s (12 k-points, bands at 3 k-points) to 26 s (54 k-points, bands at 5 k-points) on 16 vCPUs (AMD EPYC), summing to 62 s.", "HSE06+SOC single point (14 atoms, 48 k-points): 2.4 min on 16 vCPUs (AMD EPYC).", "Together these used 55 vCPU-minutes."]}}